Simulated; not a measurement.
{"formula": "SrCu2GeS4", "space_group": "I-42m", "property": "refractive index and optical absorption", "method": {"name": "r²SCAN by independent particles, moved to HSE06's gap, without excitons, local fields, phonons or spin–orbit coupling", "program": "dft", "known_error": "In our tests on 54 crystals with direct gaps over 1.2 eV, it missed the refractive index measured below the gap by 3% on average, while Abbe numbers were about a quarter too high, and absorption near the edge was often only half the measured."}, "notes": ["The onsets share the error of HSE06's gap. In our tests on 80 compounds of Cu or Ag, HSE06 missed the measured gap by 0.35 eV on average, and was usually too narrow.", "Coordinates of k are in the reciprocal axes of the conventional cell.", "The remaining notes are on the crystal's structure and ground state.", "r²SCAN puts Cu's and Ag's filled d levels too high, so such a compound's gap is typically 0.6 to 1.1 eV too narrow, and can close."], "caution": "Some of these results are doubtful; see the notes after them.", "structure": {"cell": {"a": 6.269, "c": 8.293}, "sites": [["Sr", "2a", 0, 0, 0], ["Cu", "4d", 0, 0.5, 0.25], ["Ge", "2b", 0, 0, 0.5], ["S", "8i", 0.201, 0.201, 0.3407]], "relaxed_in": "r²SCAN", "starting_structure": "a calculated one from the Materials Project"}, "values": {"refractive_index_at_long_wavelengths": 2.53, "electronic_permittivity": 6.38, "refractive_index_at_589_nm": 2.73, "refractive_index_at_589_nm_by_polarisation": {"across c": 2.81, "along c": 2.54}, "birefringence_at_long_wavelengths": 0.203, "birefringence_at_589_nm": 0.271, "abbe_number": null, "onset_of_direct_absorption_at_1_per_μm_eV": 2.82, "onset_above_band_gap_eV": 0.85, "onset_of_direct_absorption_at_10_per_μm_eV": 3.01, "direct_absorption_at_589_nm_per_μm": 0.0052, "efficiency_of_an_ideal_solar_cell_0.5_μm_thick_by_direct_absorption_percent": 6.1}, "ground_state": {"method": "r²SCAN", "program": "dft", "energy_above_hull_meV_per_atom": 48, "magnetic_order": "none"}, "notes_on_the_results": {"notes": ["Every transition is moved up by 0.84 eV, which makes the least direct gap 1.97 eV, as in HSE06. That is also its band gap.", "The transition across r²SCAN's least direct gap, at the zone-boundary point k = (0, 0, 1), is forbidden or nearly so: its Kane energy 2|p|²/m is under 0.01 eV. The first transition at that point whose mean Kane energy is 1 eV or more lies 1.78 eV higher.", "Direct absorption that is under 1 per μm, but can still matter in a thick piece, begins at the least direct gap of 1.97 eV.", "The polarisations' onsets lie close together: their spread, from where one reaches 1 per μm to where all do, is 0.03 eV.", "Up to 9 eV, the mean ε₂, smoothed by 0.1 eV, has peaks of 7.8 at 4.3 eV, 6.6 at 5.7 eV, 7.7 at 7.0 eV and 8.2 at 8.2 eV.", "Light of 589 nm lies above the direct gap, so the index there is the real part of a complex one, which we haven't tested and which can change fast with the wavelength. The mean index rises by 0.2141 from 656 to 486 nm, for an Abbe number of 8.1, which doesn't count, since the crystal absorbs at or near those wavelengths.", "Sunlight (AM1.5G) offers 15.2 mA/cm² above the band gap of 1.97 eV, of which a film 500 nm thick on a mirror, with no reflection at its front, absorbs 4.0. With only the radiative loss of a perfect absorber with that gap, a film's efficiency would be 6.1%.", "The remaining notes are on the crystal's structure and ground state.", "The crystal lies 48 meV per atom above another structure of this formula, one from the Materials Project in space group P3_221."]}, "run_times": {"this_property": ["HSE06 single point with band energies (8 atoms, 5×5×5 k-mesh, bands at 4 k-points): 31 s on 16 vCPUs (Intel Xeon Platinum 8488C).", "r²SCAN single point with independent-particle optics (8 atoms, 5×5×5 k-mesh, 80 bands, k·p interpolation between the k-points): 40 s on 4 vCPUs (AMD EPYC).", "r²SCAN single point with independent-particle optics (8 atoms, 5×5×5 k-mesh, 1 k-point for the optics, 17 empty bands): 14 s on 4 vCPUs (AMD EPYC).", "Together these used 12 vCPU-minutes."]}}